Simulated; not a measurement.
{"series": "Guests as interstitials at the Σ11 (113)[1-10] symmetric tilt boundary of CoSi2 (fluorite)", "what_changes": "the guest", "about": "These values are gathered from the members' own records, and the series may have further members that aren't given here. A pair of members is compared in the methods that have both. The methods disagree on it if two put it in opposite orders, each by more than any stated margin, and it's otherwise too close to tell if one is within that margin. Signs are counted likewise. A percentage is null where the mean size is within the margin. Agreement between methods doesn't show that they're right.", "quantities": [{"quantity": "segregation energy, in eV: the guest's lowest form at the boundary less its lowest in the bulk, so negative where it's bound", "methods_and_checks": [{"for": ["H as an interstitial", "B as an interstitial", "C as an interstitial", "O as an interstitial"], "about": "r²SCAN relaxations, from a learned potential's search, with the other methods as single points on those structures, scaled to their own lattices. They're at 0 K, with one guest in a small periodic cell. A guest is kept to its named sort of site, in the bulk too, though it may prefer another. In our tests on 6 cases in conducting compounds, twice the area moved the lowest segregation energy by 0.03 eV on average (3% of the mean size, and at most 0.05 eV), and the change in the work of separation by 0.02 eV on average (2% of the mean size, and at most 0.03 eV). Harder searches on other potentials found a form over 0.05 eV lower, in the bulk or at the boundary, in 1 of 20 random cases, and on the faces in 1 of 20. The wider cells were of NiAl, RuAl and TiN, the searches were in those, ZrN and TaN, and neither had a silicide or an antisite. An added guest in a conducting compound has many forms. Too few measurements could be compared to pass or fail our segregation energies in conducting compounds. Against the only one, a loosely measured free energy in NiAl, r²SCAN bound the guest too strongly, by 438% of the measured size."}, {"for": ["F as an interstitial"], "about": "r²SCAN relaxations, from a learned potential's search, with the other methods as single points on those structures, scaled to their own lattices. They're at 0 K, with one guest in a small periodic cell. A guest is kept to its named sort of site, in the bulk too, though it may prefer another. In our tests on 6 cases in conducting compounds, twice the area moved the lowest segregation energy by 0.03 eV on average (3% of the mean size, and at most 0.05 eV), and the change in the work of separation by 0.02 eV on average (2% of the mean size, and at most 0.03 eV). Harder searches on other potentials found a form over 0.05 eV lower, in the bulk or at the boundary, in 1 of 20 random cases, and on the faces in 1 of 20. The wider cells were of NiAl, RuAl and TiN, the searches were in those, ZrN and TaN, and neither had a silicide or an antisite. An added guest in a conducting compound has many forms. The perfect crystal's energy, from which a segregation energy counts, is corrected to a cell of 324 sites, by r²SCAN's change there, in every method. Too few measurements could be compared to pass or fail our segregation energies in conducting compounds. Against the only one, a loosely measured free energy in NiAl, r²SCAN bound the guest too strongly, by 438% of the measured size."}], "members": [{"member": "H as an interstitial", "r²SCAN": -0.51, "PBEsol": -0.45, "RPBE": -0.48}, {"member": "B as an interstitial", "note": "In a form that counts in the perfect crystal, the pushed Co atom lies 4.7 Å from the guest. So they're nearly two separate defects, which in our tests of CoSi2 gained nothing by parting further. ", "r²SCAN": -0.01, "PBEsol": 0.0, "RPBE": -0.18}, {"member": "C as an interstitial", "note": "In a form that counts in the perfect crystal, the pushed Co atom lies 4.7 Å from the guest. So they're nearly two separate defects, which in our tests of CoSi2 gained nothing by parting further. ", "r²SCAN": -0.83, "PBEsol": -0.69, "RPBE": -0.92}, {"member": "O as an interstitial", "note": "In a form that counts at the boundary, the pushed Co atom lies 4.8 Å from the guest. So they're nearly two separate defects, which may gain more by parting further than was allowed.", "r²SCAN": -1.24, "PBEsol": -1.34, "RPBE": -1.18}, {"member": "F as an interstitial", "note": "In a form that counts at the boundary, the pushed Co atom lies 4.8 Å from the guest. So they're nearly two separate defects, which may gain more by parting further than was allowed.", "r²SCAN": -1.76, "PBEsol": -1.74, "RPBE": -1.55}], "agreement": {"margin": 0.05, "all methods": {"on_each_member's_sign": {"agree": 4, "disagree": 0, "too_close_to_tell": 1}, "on_each_pair's_order": {"agree": 10, "disagree": 0}}, "PBEsol against r²SCAN": {"on_each_member's_sign": {"agree": 4, "disagree": 0, "too_close_to_tell": 1}, "on_each_pair's_order": {"agree": 10, "disagree": 0}, "mean_difference": 0.026, "mean_absolute_difference_as_percent_of_the_mean_size": 7.6, "mean_absolute_difference_in_changes_between_members_as_percent_of_their_mean_size": 12.5}, "RPBE against r²SCAN": {"on_each_member's_sign": {"agree": 4, "disagree": 0, "too_close_to_tell": 1}, "on_each_pair's_order": {"agree": 10, "disagree": 0}, "mean_difference": 0.008, "mean_absolute_difference_as_percent_of_the_mean_size": 12.9, "mean_absolute_difference_in_changes_between_members_as_percent_of_their_mean_size": 21.5}}}, {"quantity": "change in the ideal work of separation, in eV for each guest, when the boundary is parted into two free faces, with the guest in its lowest form on or just under either face", "methods_and_checks": ["r²SCAN relaxations, from a learned potential's search, with the other methods as single points on those structures, scaled to their own lattices. They're at 0 K, with one guest in a small periodic cell. A guest is kept to its named sort of site, in the bulk too, though it may prefer another. In our tests on 6 cases in conducting compounds, twice the area moved the lowest segregation energy by 0.03 eV on average (3% of the mean size, and at most 0.05 eV), and the change in the work of separation by 0.02 eV on average (2% of the mean size, and at most 0.03 eV). Harder searches on other potentials found a form over 0.05 eV lower, in the bulk or at the boundary, in 1 of 20 random cases, and on the faces in 1 of 20. The wider cells were of NiAl, RuAl and TiN, the searches were in those, ZrN and TaN, and neither had a silicide or an antisite. An added guest in a conducting compound has many forms. Too few measurements could be compared to pass or fail our changes to cohesion in conducting compounds. r²SCAN had the right sign for 0 of 2 guests that mechanical tests find to strengthen NiAl's boundaries, or for 2 of 2 with the guest left where the cut finds it. No other compound was checked."], "members": [{"member": "H as an interstitial", "note": "In r²SCAN, on the faces, the cell without the guest is magnetic, which may be an artefact. So its faces are metastable, and the value of a guest that disturbs them is unsure by up to about 0.6 eV.", "r²SCAN": -0.9, "PBEsol": -0.77, "RPBE": -0.75}, {"member": "B as an interstitial", "note": "In a form that counts in the perfect crystal, the pushed Co atom lies 4.7 Å from the guest. So they're nearly two separate defects, which in our tests of CoSi2 gained nothing by parting further. In a form that counts on the faces, the pushed Co atom lies 4.2 Å from the guest. So they're nearly two separate defects, which may gain more by parting further than was allowed. A form that counts on the faces moves three or more of the host's atoms by over 0.6 Å in this narrow cell, so its energy may depend on the coverage. In r²SCAN, on the faces, the cell without the guest is magnetic, which may be an artefact. So its faces are metastable, and the value of a guest that disturbs them is unsure by up to about 0.6 eV. In the form that the cut leaves, the pushed Co atom's empty site is on the other face, and not the one that is described, and the value includes that atom's crossing.", "r²SCAN": -1.06, "PBEsol": -1.0, "RPBE": -0.84}, {"member": "C as an interstitial", "note": "In a form that counts in the perfect crystal, the pushed Co atom lies 4.7 Å from the guest. So they're nearly two separate defects, which in our tests of CoSi2 gained nothing by parting further. In a form that counts on the faces, the pushed Co atom lies 4.1 Å from the guest. So they're nearly two separate defects, which may gain more by parting further than was allowed. In r²SCAN, on the faces, the cell without the guest is magnetic, which may be an artefact. So its faces are metastable, and the value of a guest that disturbs them is unsure by up to about 0.6 eV.", "r²SCAN": -1.43, "PBEsol": -1.41, "RPBE": -1.2}, {"member": "O as an interstitial", "note": "In a form that counts at the boundary, the pushed Co atom lies 4.8 Å from the guest. So they're nearly two separate defects, which may gain more by parting further than was allowed. In a form that counts on the faces, the pushed Co atom lies 5.5 Å from the guest. So they're nearly two separate defects, which may gain more by parting further than was allowed. In r²SCAN, on the faces, the cell without the guest is magnetic, which may be an artefact. So its faces are metastable, and the value of a guest that disturbs them is unsure by up to about 0.6 eV.", "r²SCAN": -1.67, "PBEsol": -1.58, "RPBE": -1.73}, {"member": "F as an interstitial", "note": "In a form that counts at the boundary, the pushed Co atom lies 4.8 Å from the guest. So they're nearly two separate defects, which may gain more by parting further than was allowed. In a form that counts on the faces, the pushed Co atom lies 6.9 Å from the guest. So they're nearly two separate defects, which may gain more by parting further than was allowed. In r²SCAN, on the faces, the cell without the guest is magnetic, which may be an artefact. So its faces are metastable, and the value of a guest that disturbs them is unsure by up to about 0.6 eV.", "r²SCAN": -1.89, "PBEsol": -1.8, "RPBE": -2.06}], "agreement": {"margin": 0.05, "all methods": {"on_each_member's_sign": {"agree": 5, "disagree": 0}, "on_each_pair's_order": {"agree": 10, "disagree": 0}}, "PBEsol against r²SCAN": {"on_each_member's_sign": {"agree": 5, "disagree": 0}, "on_each_pair's_order": {"agree": 10, "disagree": 0}, "mean_difference": 0.078, "mean_absolute_difference_as_percent_of_the_mean_size": 5.6, "mean_absolute_difference_in_changes_between_members_as_percent_of_their_mean_size": 9.7}, "RPBE against r²SCAN": {"on_each_member's_sign": {"agree": 5, "disagree": 0}, "on_each_pair's_order": {"agree": 10, "disagree": 0}, "mean_difference": 0.074, "mean_absolute_difference_as_percent_of_the_mean_size": 11.9, "mean_absolute_difference_in_changes_between_members_as_percent_of_their_mean_size": 41.7}}}]}